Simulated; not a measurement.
{"material": "amorphous Si₂Ta₂O₉ on Si₃Ge", "family": "amorphous insulators on silicon, germanium and other cubic channels", "design": {"channel": "Si3Ge", "host": "Ta", "guest": "Si", "share": 0.5, "nitrogen": 0}, "what": "one cell of amorphous Si₂Ta₂O₉", "formula": "Ta16O72Si16", "method": "Quenched from the melt with the learned potential PET-MAD, which also gave the vibrations, and relaxed with its cell in r²SCAN (our DFT code). The gap with vibrations is from one snapshot, so its difference from the gap at rest is noisy. A gap is at Γ. It passes over one filled level for every 20 anions, and up to as many empty ones that are spread over fewer than ten atoms. The optical permittivity is from r²SCAN in VASP.", "check_against_measurements": {"summary": "This method failed its check, against internal photoemission from one group on 12 channels and photoemission from seven groups on silicon. Between channels, a change in the insulator's conduction edge over the channel's valence edge was 0.68 eV off (root mean square), where 0.5 was allowed and predicting no change gives 0.70. A change of insulator was 0.69 eV off for electrons, against 0.64, and 0.87 for holes, against 0.92. Without silica, both were about twice as far off as predicting no change. Against internal photoemission, the conduction edges of insulators other than silica lay 0.5 eV too low on silicon, on average, and 0.5 eV too high on germanium. Barriers for holes were 0.7 eV too high on average, and Al₂O₃'s and HfO₂'s on silicon 0.9 to 2.3 eV too high. Nine of the alloy channels weren't compared, SiGe among them. The channel's gap, which the barrier for electrons subtracts, is unchecked, as are the density, the permittivity and the bonds.", "properties": {}}, "caveats": ["By our own rule, a cell is partly crystallised if its cations' strongest Bragg peak is over half a perfect crystal's. Glassy ones have 0.15 to 0.4 of it, and some lie between.", "The hybrid's gaps of these glasses can miss those of real films by about 2 eV either way. Silica's is 9.9 eV against a measured 8.9 (Afanas'ev and Stesmans, 2000)."], "quench_ps": 13.8, "partly_crystallised": false, "density_g_cm3": 4.81, "optical_permittivity_zz": 3.076, "gap_ev": {"r2scan": 4.114, "hse06": 5.258, "dielectric_dependent_pbe0": 6.761, "dielectric_dependent_pbe0_with_vibrations": 6.472}, "cations": {"Si": {"anions_around": 4.0, "median_bond_angstrom": 1.621}, "Ta": {"anions_around": 5.375, "median_bond_angstrom": 1.926}}, "largest_force_left_ev_angstrom": 0.062, "structure_from_learned_potential": {"lattice_angstrom": [[11.608, 0.0, 0.0], [0.0, 11.608, 0.0], [0.0, 0.0, 11.608]], "sites_fractional": [["O", 0.0131, 0.2151, 0.76], ["O", 0.3329, 0.1428, 0.2677], ["O", 0.5124, 0.7695, 0.298], ["O", 0.3377, 0.1685, 0.675], ["O", 0.6855, 0.6278, 0.2581], ["O", 0.3275, 0.6883, 0.1014], ["O", 0.6862, 0.3888, 0.1228], ["O", 0.6014, 0.5767, 0.781], ["Ta", 0.3624, 0.0702, 0.5461], ["O", 0.3969, 0.6013, 0.8876], ["Ta", 0.2073, 0.23, 0.3272], ["O", 0.9305, 0.7697, 0.9482], ["O", 0.0665, 0.1565, 0.3631], ["Ta", 0.4926, 0.1245, 0.3003], ["Ta", 0.22, 0.787, 0.5477], ["O", 0.1868, 0.2979, 0.9429], ["Si", 0.8414, 0.8493, 0.8677], ["O", 0.3128, 0.5701, 0.2929], ["O", 0.1981, 0.7947, 0.8882], ["O", 0.2594, 0.9474, 0.5569], ["Si", 0.9901, 0.1156, 0.4734], ["Si", 0.9866, 0.9098, 0.6472], ["Ta", 0.0277, 0.6869, 0.0452], ["O", 0.6888, 0.2507, 0.5346], ["O", 0.2148, 0.3864, 0.3752], ["O", 0.8942, 0.6884, 0.3591], ["Si", 0.2663, 0.8108, 0.1356], ["O", 0.0225, 0.03, 0.5811], ["O", 0.2849, 0.4647, 0.082], ["O", 0.5393, 0.7855, 0.7505], ["Si", 0.2101, 0.5262, 0.3753], ["O", 0.9017, 0.4674, 0.3685], ["O", 0.8875, 0.8565, 0.5562], ["O", 0.4395, 0.9728, 0.3952], ["O", 0.8684, 0.3733, 0.6798], ["O", 0.1527, 0.0255, 0.9012], ["Si", 0.4069, 0.8411, 0.3561], ["O", 0.4932, 0.0111, 0.6406], ["O", 0.421, 0.4174, 0.7833], ["Si", 0.3472, 0.5627, 0.1581], ["O", 0.5077, 0.3962, 0.5541], ["O", 0.7695, 0.9971, 0.1935], ["O", 0.4835, 0.5266, 0.164], ["Ta", 0.8937, 0.4606, 0.5404], ["Ta", 0.8114, 0.737, 0.4932], ["Si", 0.9567, 0.578, 0.3001], ["Si", 0.2483, 0.9245, 0.9111], ["O", 0.2913, 0.9126, 0.0447], ["O", 0.543, 0.9334, 0.9558], ["O", 0.2547, 0.1713, 0.4706], ["Ta", 0.2508, 0.6484, 0.8285], ["O", 0.1974, 0.2775, 0.1648], ["Ta", 0.5548, 0.2879, 0.0502], ["Ta", 0.5146, 0.937, 0.7953], ["O", 0.6287, 0.1515, 0.0187], ["O", 0.9777, 0.1705, 0.0037], ["O", 0.6614, 0.1434, 0.3306], ["O", 0.0921, 0.825, 0.6619], ["O", 0.5385, 0.0142, 0.1881], ["O", 0.5581, 0.4268, 0.9496], ["O", 0.7271, 0.472, 0.53], ["O", 0.8059, 0.1473, 0.6966], ["Ta", 0.6598, 0.9769, 0.0685], ["Si", 0.6344, 0.3722, 0.5021], ["O", 0.8916, 0.0492, 0.4012], ["O", 0.6554, 0.0147, 0.7734], ["O", 0.5156, 0.2665, 0.2059], ["O", 0.9462, 0.5976, 0.1581], ["O", 0.0936, 0.5695, 0.3159], ["Si", 0.1816, 0.4783, 0.6114], ["O", 0.1175, 0.599, 0.9545], ["O", 0.3052, 0.8511, 0.2602], ["O", 0.3665, 0.7691, 0.4656], ["O", 0.9468, 0.2327, 0.5373], ["O", 0.756, 0.7531, 0.8089], ["O", 0.3927, 0.2729, 0.0205], ["O", 0.5519, 0.2261, 0.7112], ["Ta", 0.6532, 0.1155, 0.6375], ["O", 0.6867, 0.7072, 0.5979], ["O", 0.4763, 0.1687, 0.4637], ["Si", 0.6437, 0.7643, 0.2559], ["O", 0.2713, 0.3757, 0.613], ["Ta", 0.4185, 0.313, 0.6631], ["O", 0.9159, 0.9173, 0.7692], ["O", 0.6861, 0.0093, 0.5145], ["O", 0.2966, 0.7125, 0.6949], ["O", 0.3516, 0.954, 0.8239], ["O", 0.6142, 0.3977, 0.3639], ["Ta", 0.6212, 0.4809, 0.2308], ["Si", 0.6491, 0.7006, 0.7342], ["Ta", 0.7452, 0.0134, 0.3567], ["Si", 0.5006, 0.5084, 0.8534], ["O", 0.6579, 0.8161, 0.1302], ["Si", 0.2663, 0.3265, 0.0549], ["O", 0.2241, 0.5726, 0.5096], ["O", 0.1222, 0.7763, 0.4341], ["O", 0.719, 0.829, 0.3628], ["O", 0.1259, 0.7814, 0.1298], ["O", 0.0561, 0.4438, 0.5641], ["Si", 0.9056, 0.2392, 0.6747], ["O", 0.8958, 0.617, 0.5723], ["Ta", 0.0844, 0.1758, 0.9011], ["O", 0.171, 0.5349, 0.739], ["O", 0.779, 0.9336, 0.9581]]}, "structure_after_r2scan": {"lattice_angstrom": [[12.334, 0.162, 0.262], [0.162, 10.99, 0.107], [0.262, 0.107, 11.462]], "sites_fractional": [["O", 0.0255, 0.2197, 0.7578], ["O", 0.3327, 0.1766, 0.2789], ["O", 0.5015, 0.7806, 0.3272], ["O", 0.3523, 0.2085, 0.6755], ["O", 0.649, 0.6071, 0.2807], ["O", 0.3312, 0.6947, 0.0981], ["O", 0.653, 0.4048, 0.0839], ["O", 0.6115, 0.5697, 0.8165], ["Ta", 0.3468, 0.084, 0.5696], ["O", 0.3917, 0.5814, 0.8799], ["Ta", 0.1925, 0.2342, 0.3345], ["O", 0.9387, 0.7767, 0.9512], ["O", 0.0634, 0.1425, 0.3628], ["Ta", 0.4773, 0.1288, 0.3085], ["Ta", 0.1976, 0.8129, 0.5573], ["O", 0.2046, 0.3023, 0.9428], ["Si", 0.8383, 0.84, 0.8779], ["O", 0.3003, 0.5878, 0.2969], ["O", 0.1864, 0.7868, 0.9105], ["O", 0.2401, 0.9678, 0.6112], ["Si", 0.9738, 0.1067, 0.4629], ["Si", 0.9557, 0.8835, 0.6352], ["Ta", 0.0514, 0.6957, 0.0307], ["O", 0.7325, 0.2624, 0.5341], ["O", 0.1876, 0.4034, 0.3637], ["O", 0.8726, 0.6638, 0.335], ["Si", 0.2619, 0.8153, 0.1451], ["O", 0.9894, 0.0123, 0.5717], ["O", 0.2808, 0.4624, 0.097], ["O", 0.5618, 0.7855, 0.7522], ["Si", 0.1937, 0.551, 0.3721], ["O", 0.9548, 0.4433, 0.3558], ["O", 0.8711, 0.8272, 0.5424], ["O", 0.4128, 0.9894, 0.4087], ["O", 0.8838, 0.3854, 0.6794], ["O", 0.1614, 0.0296, 0.8864], ["Si", 0.3899, 0.8478, 0.3707], ["O", 0.4648, 0.9946, 0.6445], ["O", 0.4603, 0.4603, 0.7033], ["Si", 0.3467, 0.5636, 0.1641], ["O", 0.5623, 0.4124, 0.4857], ["O", 0.7399, 0.9977, 0.2073], ["O", 0.4705, 0.5191, 0.1748], ["Ta", 0.9404, 0.4401, 0.5284], ["Ta", 0.8077, 0.687, 0.4904], ["Si", 0.9697, 0.5742, 0.2852], ["Si", 0.2446, 0.92, 0.9194], ["O", 0.2744, 0.929, 0.0551], ["O", 0.5405, 0.9236, 0.9621], ["O", 0.2368, 0.1732, 0.4793], ["Ta", 0.2506, 0.6303, 0.832], ["O", 0.1815, 0.2631, 0.1655], ["Ta", 0.537, 0.2833, 0.0443], ["Ta", 0.5064, 0.9363, 0.7946], ["O", 0.6196, 0.1466, 0.0173], ["O", 0.9996, 0.1801, 0.0083], ["O", 0.6252, 0.1154, 0.3668], ["O", 0.0605, 0.7985, 0.6577], ["O", 0.5205, 0.0266, 0.188], ["O", 0.5207, 0.3819, 0.9094], ["O", 0.775, 0.4929, 0.4937], ["O", 0.8196, 0.1579, 0.7252], ["Ta", 0.6433, 0.965, 0.0701], ["Si", 0.6921, 0.3822, 0.4661], ["O", 0.8708, 0.0678, 0.3912], ["O", 0.6265, 0.0405, 0.7818], ["O", 0.5252, 0.2875, 0.2225], ["O", 0.9769, 0.5924, 0.142], ["O", 0.0878, 0.6158, 0.3221], ["Si", 0.2028, 0.4754, 0.5998], ["O", 0.1213, 0.5801, 0.9413], ["O", 0.3063, 0.8569, 0.2658], ["O", 0.3415, 0.7789, 0.483], ["O", 0.9502, 0.2327, 0.5399], ["O", 0.7603, 0.7335, 0.8354], ["O", 0.3847, 0.2545, 0.0517], ["O", 0.564, 0.2438, 0.6729], ["Ta", 0.6851, 0.1346, 0.6519], ["O", 0.7069, 0.6759, 0.6219], ["O", 0.4487, 0.2028, 0.4726], ["Si", 0.6232, 0.7524, 0.2794], ["O", 0.3118, 0.4069, 0.5537], ["Ta", 0.4518, 0.3323, 0.5939], ["O", 0.8898, 0.9055, 0.7602], ["O", 0.7026, 0.0087, 0.5475], ["O", 0.275, 0.7218, 0.7052], ["O", 0.3547, 0.9272, 0.8412], ["O", 0.7077, 0.3676, 0.3248], ["Ta", 0.6065, 0.4485, 0.2298], ["Si", 0.6639, 0.6894, 0.7566], ["Ta", 0.7358, 0.0004, 0.3699], ["Si", 0.4974, 0.5006, 0.8279], ["O", 0.6388, 0.8075, 0.1492], ["Si", 0.2628, 0.3191, 0.0662], ["O", 0.1972, 0.5969, 0.5094], ["O", 0.1299, 0.8516, 0.4309], ["O", 0.7041, 0.8146, 0.3774], ["O", 0.1334, 0.7768, 0.1401], ["O", 0.086, 0.417, 0.5733], ["Si", 0.9185, 0.2423, 0.6852], ["O", 0.9355, 0.6064, 0.5517], ["Ta", 0.0987, 0.1882, 0.899], ["O", 0.2024, 0.5025, 0.7373], ["O", 0.7681, 0.9283, 0.9655]]}, "run_times": ["r²SCAN and HSE06 on the channel's crystal in our DFT code (8 atoms): 120 s on 16 vCPUs (Intel Xeon).", "melt, quench and vibrations of the glass with PET-MAD, 6 runs (104 atoms): 1,718 to 2,191 s each on 4 vCPUs (AMD EPYC).", "r²SCAN relaxation of the glass in our DFT code, 6 runs (104 atoms): 182 to 539 s each on 16 vCPUs (AMD EPYC, Intel Xeon).", "levels of the glass in our DFT code, once with HSE06 and twice with dielectric-dependent PBE0, 6 runs (104 atoms): 229 to 577 s each on 16 vCPUs (AMD EPYC, Intel Xeon).", "melt and quench of the insulator on the channel with PET-MAD, 10 runs (221 atoms): 585 to 1,958 s each on 16 vCPUs (AMD EPYC, Intel Xeon).", "r²SCAN relaxation of the stack in our DFT code, 10 runs (221 atoms): 124 to 564 s each on 16 vCPUs (AMD EPYC, Intel Xeon)."]}